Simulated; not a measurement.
{"formula": "Mn3V2Si3O12", "space_group": "P-1", "property": "relaxed structure and formation energy", "method": {"name": "r²SCAN+U (U = 1.7 eV on Mn and 1 eV on V)", "program": "dft", "known_error": "On oxides and halides with a U in our tests, it missed measured formation enthalpies by 0.03 eV per atom and volumes by 1% on average. Its competing phases and elements may have used any of our builds. Put on one zero, their energies agreed within 0.13 meV per atom in nine of ten, but about one magnetic run in fifty ended in another state."}, "notes": ["A learned potential took the relaxation's first steps, and DFT finished it. No distortion of lower symmetry was looked for, except any that an order of spins or orbitals brings, so the crystal may be unstable against one.", "The hull is built from a list of measured and predicted phases of these elements, in the same method. Most of those were relaxed by a learned potential and then loosely by DFT, which in a few left the potential's cell as it was.", "The energies of the metals with a U, and of O₂, F₂ and Cl₂, each have a shift that is fitted to measured formation enthalpies.", "A label such as Mn1 counts that element's sites, in the structure's order.", "The formation energy is relative to Mn's fitted energy, V's fitted energy, diamond Si and O₂'s fitted energy.", "Our list of phases has no other structure of this formula, so none was compared.", "In our tests on oxides, the gap in r²SCAN with a U missed measured ones by 0.5 eV on average, and was about as often too wide as too narrow.", "r²SCAN+U can choose the wrong magnetic order, or give one to a crystal that really has none.", "With a U, an order of the d orbitals can distort a crystal far more than it really does."], "caution": "Some of these results are doubtful; see the notes after them.", "values": {"formation_energy_eV_per_atom": -2.656, "energy_above_hull_meV_per_atom": 14, "band_gap_eV": 1.35, "gap_is_direct": true, "least_direct_gap_eV": 1.35, "density_g_per_cm3": 4.34, "volume_Å3_per_atom": 10.39, "magnetic_order": "ferromagnetic", "kind_of_order_is_decided_in_this_method": false, "net_moment_μB_per_formula_unit": 19.0, "dimensions_of_bonding": 3, "is_polar": false, "nearest_neighbours_Å": {"Si–O": 1.64, "V–O": 1.99, "Mn–O": 2.26}, "neighbours": {"Mn1, Mn2, Mn3, Mn4, Mn5 and Mn6": "8 O at 2.26 to 2.48 Å", "V1, V2, V3, V4, V5, V6, V7 and V8": "6 O at 1.99 to 2.03 Å [VO₆ octahedron]", "Si1, Si2, Si3, Si4, Si5 and Si6": "4 O at 1.64 to 1.65 Å [SiO₄ tetrahedron, angles 100 to 115°]", "O1, O2, O3, O4, O5, O6, O7, O8, O9, O10, O11, O12, O13, O14, O15, O16, O17, O18, O19, O20, O21, O22, O23 and O24": "1 Si at 1.64 to 1.65 Å, 1 V at 1.99 to 2.03 Å and 2 Mn at 2.26 to 2.48 Å"}, "shortest_distances_of_other_pairs_Å": {"Mn–Si": 2.95, "Mn–V": 3.28, "V–Si": 3.3, "Mn–Mn": 3.6, "Si–Si": 3.62}, "lowest_mixture_of_other_formulas": [{"formula": "MnSiO3", "space_group": "P-1", "share_of_atoms": 0.5, "formation_energy_eV_per_atom": -2.711, "structure_is_from": "the Materials Project"}, {"formula": "MnV2O4", "space_group": "I4_1/a", "share_of_atoms": 0.35, "formation_energy_eV_per_atom": -2.418, "structure_is_from": "the Materials Project"}, {"formula": "SiO2", "space_group": "P3_221", "share_of_atoms": 0.15, "formation_energy_eV_per_atom": -3.12, "structure_is_from": "the Materials Project"}], "energy_above_that_mixture_meV_per_atom": 14}, "measured": ["Measured on Mn3V2Si3O12 (Ia-3d): volume 10.35 Å³/atom (diffraction)."], "structure": {"cell": {"a": 10.243, "b": 10.262, "c": 10.265, "alpha": 109.62, "beta": 109.26, "gamma": 109.45}, "sites": [["Mn", "2i", 0.1242, 0.374, 0.247], ["Mn", "2i", 0.1272, 0.7504, 0.3731], ["Mn", "2i", 0.2496, 0.6283, 0.8714], ["Mn", "2i", 0.2512, 0.1251, 0.3751], ["Mn", "2i", 0.3722, 0.1276, 0.7509], ["Mn", "2i", 0.3749, 0.2517, 0.1254], ["V", "1a", 0, 0, 0], ["V", "1b", 0, 0, 0.5], ["V", "1c", 0, 0.5, 0], ["V", "1d", 0.5, 0, 0], ["V", "1e", 0.5, 0.5, 0], ["V", "1f", 0.5, 0, 0.5], ["V", "1g", 0, 0.5, 0.5], ["V", "1h", 0.5, 0.5, 0.5], ["Si", "2i", 0.1254, 0.2501, 0.8752], ["Si", "2i", 0.126, 0.8753, 0.7509], ["Si", "2i", 0.2492, 0.8749, 0.1249], ["Si", "2i", 0.2497, 0.3748, 0.625], ["Si", "2i", 0.3748, 0.625, 0.2501], ["Si", "2i", 0.3749, 0.7491, 0.6246], ["O", "2i", 0.0145, 0.8941, 0.3073], ["O", "2i", 0.0147, 0.1189, 0.2078], ["O", "2i", 0.0879, 0.3946, 0.8793], ["O", "2i", 0.0887, 0.6944, 0.7119], ["O", "2i", 0.1051, 0.6924, 0.9855], ["O", "2i", 0.1059, 0.4134, 0.6205], ["O", "2i", 0.1205, 0.211, 0.0161], ["O", "2i", 0.1231, 0.9122, 0.6071], ["O", "2i", 0.1926, 0.6046, 0.4853], ["O", "2i", 0.1944, 0.5902, 0.2113], ["O", "2i", 0.2074, 0.0149, 0.1188], ["O", "2i", 0.2073, 0.1925, 0.5866], ["O", "2i", 0.2891, 0.9127, 0.3057], ["O", "2i", 0.2925, 0.38, 0.4856], ["O", "2i", 0.3057, 0.2882, 0.9098], ["O", "2i", 0.3082, 0.015, 0.8964], ["O", "2i", 0.3795, 0.4843, 0.2897], ["O", "2i", 0.38, 0.8932, 0.5865], ["O", "2i", 0.3939, 0.5135, 0.8073], ["O", "2i", 0.3937, 0.8794, 0.0869], ["O", "2i", 0.4112, 0.7883, 0.805], ["O", "2i", 0.4133, 0.6211, 0.1061], ["O", "2i", 0.4845, 0.1924, 0.6053], ["O", "2i", 0.4845, 0.2921, 0.3809]], "relaxed_in": "r²SCAN+U (U = 1.7 eV on Mn and 1 eV on V)", "before_relaxation": {"source": "a calculated one from the Materials Project", "space_group": "Ia-3d", "cell": {"a": 11.993}, "sites": [["Mn", "24c", 0.125, 0, 0.25], ["V", "16a", 0, 0, 0], ["Si", "24d", 0.375, 0, 0.25], ["O", "96h", 0.0364, 0.0517, 0.6574]]}}, "notes_on_the_results": {"notes": ["The crystal's structure is within 0.1 Å of space group Ia-3d.", "The crystal's relaxation began in space group Ia-3d with 80 atoms in the primitive cell, and didn't keep that symmetry.", "Through its 8 O, each Mn shares edges with 4 Mn, 4 V and 2 Si, and corners with 4 Si. Through its 6 O, each V shares edges with 6 Mn, and corners with 6 Si. Through its 4 O, each Si shares edges with 2 Mn, and corners with 4 Mn and 4 V.", "The relaxed crystal is itself among the listed phases, one from the Materials Project, and the Materials Project or the COD lists a sample in its space group.", "The magnetic order is undecided, since the lowest states are too close to rank with confidence.", "Occupations of the d shells' natural orbitals, out of 1 for each spin, with U = 1.7 eV on Mn and 1 eV on V: Mn4, majority 1.00 × 4, 0.99 and minority 0.07, 0.06, 0.05, 0.03, 0.01; Mn5, majority 1.00 × 4, 0.99 and minority 0.07, 0.06, 0.05, 0.03, 0.01; Mn3, majority 1.00 × 4, 0.99 and minority 0.07, 0.06, 0.05, 0.03, 0.01; Mn1, majority 1.00 × 5 and minority 0.07, 0.06, 0.05, 0.03, 0.01. Other sites are left out.", "The electrons with a U may settle in several states, and this is the lowest that a search found in this cell. The orbitals with a U have less symmetry than the starting structure, and the atoms were free to follow.", "The band gap is direct, at Γ. Both edges of the gap belong to the majority spin."]}, "run_times": {"relaxation_and_ground_state": ["The learned potential PET-OMat, first guess at the structure, which DFT may not use (80 atoms): 9 s on 4 vCPUs (AMD EPYC).", "r²SCAN+U single point (80 atoms, 3×3×3 k-mesh, spin-polarised): 65 s on 16 vCPUs (Intel Xeon).", "r²SCAN+U search for the lowest filling of the orbitals (80 atoms, 2×2×2 k-mesh, spin-polarised, light settings): 4.3 min on one H100 GPU.", "r²SCAN+U search for the lowest filling of the orbitals, 2 runs (80 atoms, 8 k-points, spin-polarised, light settings): 1.9 to 63 min each on 16 vCPUs (Intel Xeon).", "r²SCAN+U single point, 4 runs (80 atoms, spin-polarised): from 57 s (8 k-points, light settings) to 6.0 min (3×3×3 k-mesh) on 4 vCPUs (Intel Xeon), summing to 14 min.", "r²SCAN+U single point, 2 runs (80 atoms, 18 k-points, spin-polarised): 6 s each on one H100 GPU.", "r²SCAN+U single point (80 atoms, 8 k-points, spin-polarised, light settings): 40 s on 16 vCPUs (Intel Xeon).", "r²SCAN+U relaxation (80 atoms, 3×3×3 k-mesh, spin-polarised, 6 steps): 22 min on 4 vCPUs (AMD EPYC 7R32).", "r²SCAN+U relaxation (80 atoms, 18 k-points, spin-polarised, 5 steps): 2.3 min on 16 vCPUs (AMD EPYC).", "r²SCAN+U relaxation, 2 runs (80 atoms, spin-polarised): 11 s (4×4×4 k-mesh, 2 steps) and 11 s (18 k-points, 8 steps) on one H100 GPU.", "r²SCAN+U single point, 91 runs (spin-polarised): from 32 s (80 atoms, 18 k-points, light settings) to 18 min (160 atoms, 32 k-points) on 16 vCPUs (AMD EPYC), summing to 2.1 h.", "r²SCAN+U single point with band energies, 2 runs (80 atoms, 4×4×4 k-mesh, spin-polarised): 8 s (bands at 22 k-points) and 8 s (bands at 36 k-points) on one H100 GPU.", "Together these used 54 vCPU-hours and 5.1 min of an H100."]}}